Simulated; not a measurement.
{"material": "amorphous La₂Si₂O₇", "defect": "interstitial H", "method": "These results are calculated by density functional theory, in the hybrid HSE06 unless a key names another functional. The film is modelled by 6 periodic cells, with no surface, which were chosen from 8 for a low energy, a wide gap and few dangling bonds. First the learned potential PET-MAD-S 1.6 quenched them from the melt at about 70 K/ps, with springs to keep hot anions from pairing. r²SCAN then aged each by keeping whichever of over 100 local disturbances lowered it, and r²SCAN+rVV10 relaxed it to zero stress. Plain r²SCAN then relaxed its atoms once more. Each site is a random hollow of a cell. The film only relaxes about the defect, and isn't melted or annealed with it, so an impurity that was there during growth may be bonded otherwise. The search can move the defect by a bond or more, and to another place at each charge. Our plane-wave PAW DFT code relaxed each charge at fixed volume and spin, first in r²SCAN (500 eV) from distorted starts and from the neighbouring charges' structures, and then in HSE06 (450 eV) from the best of those, at Γ. Spin–orbit coupling and zero-point motion are left out. Charged cells have Kumagai and Oba's correction, and vertical levels that of Gake et al., both in our own code, with the film's dielectric constants from perturbation theory in r²SCAN, at Γ in one to three of its cells.", "known_error": "In our tests, mostly on vacancies, H and main-group guests in oxides and nitrides, a site's thermodynamic level in HSE06 moved by 0.05 eV in VASP at the same structures (root mean square), by 0.2 in a cell four times as large, and by 0.2 with 60% more starts, which moved a mean of six sites by 0.1. Most hardly moved, and a few by 1 eV or more. Those starts moved HSE06's vertical levels by 0.4 eV, and formation energies in both HSE06 and r²SCAN by 0.2, apart from two sites in Si₃N₄. Where we compared them, HSE06's gaps of such cells lay from about 1.5 eV under measured ones (SiO₂ and AlN) to about 1 over (Nb₂O₅), so whether a level near an edge is in a real film's gap isn't settled.", "check_against_measurements": "In HSE06, eleven vertical levels in amorphous oxides were 0.9 eV from measured absorption, photoemission and detrapping energies (root mean square), which misses our bar of 0.6, though an absorption also has the attraction that these leave out. The error in a change was 1.2 eV, against 2.1 for predicting none. HSE06's thermodynamic levels in two silicate glasses failed against redox potentials in melts: under 80% of pairs were in order, and changes were worse than predicting none. A melt compensates each charge and these cells don't, and the errors follow the defect's charge, by about 1 eV for each unit.", "definitions": "A level is the Fermi level at which two relaxed charges are equal in energy, whatever barrier lies between them. A vertical level keeps the atoms of its first charge, and has no attraction between electron and hole. Each method's edges are its own highest filled and lowest empty levels of the same cell with nothing added. They can be tail states, and they and the film's own traps can lie on the miscoordinated atoms that a fast quench leaves. U is the level at which a charge gains an electron less that at which it loses one. It is given only at sites where every carrier is on or beside the defect, so its mean needn't be the difference of the mean levels. A carrier counts as spread if under about half of it lies in a sphere of 15 atoms' volume. So small a cell can't hold a shallow, hydrogen-like state. A state with no unpaired electron is spin-restricted. Each method has its own state of each charge, which is the lowest that it found, except that one with a spread carrier has to be 0.7 eV lower to count, and one with a carrier trapped elsewhere 0.5 eV. Charges that weren't tried can be lower, as the film itself can trap further carriers. A bond is any contact within 0.45 Å of the covalent radii's sum that no third atom bridges at over 80°. Formation energies have the Fermi level at the method's own valence edge, and exchange atoms with H₂ molecules. They leave out what the glass itself gained, where undoing the defect shows a gain. An atom's spin or share is that in its Voronoi cell.", "charges_tried": ["+1", "0", "−1"], "site": "4 of 6", "place_angstrom": [3.57, 5.43, 8.18], "the_host_cells_atoms_by_number_of_bonds_in_r2scan": {"La": {"7": 9, "8": 11}, "O": {"2": 6, "3": 37, "4": 27}, "Si": {"4": 20}}, "structure_before_relaxing_made_from_the_r2scan_host": {"lattice_angstrom": [[11.594, 0.433, 0.045], [0.423, 11.785, 0.27], [0.039, 0.266, 11.547]], "positions_angstrom": {"La1": [11.69, 1.93, 10.13], "La2": [5.4, 6.69, 3.81], "La3": [5.54, 3.78, 9.03], "La4": [1.68, 7.11, 2.46], "La5": [2.42, 5.55, 10.55], "La6": [10.77, 10.12, 4.49], "La7": [8.14, 5.8, 6.64], "La8": [7.86, 1.91, 0.59], "La9": [6.94, 9.87, 1.71], "La10": [2.31, 8.51, 5.87], "La11": [8.22, 9.17, 9.61], "La12": [11.23, 7.42, 8.13], "La13": [4.3, 11.31, -0.35], "La14": [8.88, 5.69, 10.52], "La15": [5.72, 9.76, 6.34], "La16": [11.24, 1.86, 6.17], "La17": [9.52, 6.13, 2.95], "La18": [7.69, 0.69, 6.08], "La19": [2.5, 3.75, 3.77], "La20": [3.79, 1.37, 6.9], "O21": [11.83, 5.57, 4.06], "O22": [1.17, 5.06, 8.59], "O23": [5.04, 6.18, 0.65], "O24": [7.42, 1.89, 9.53], "O25": [5.51, 12.78, 9.32], "O26": [6.96, 2.61, 4.5], "O27": [6.04, 2.8, 6.89], "O28": [5.96, 5.86, 8.06], "O29": [0.39, 9.15, 11.38], "O30": [3.55, 8.46, 3.29], "O31": [6.94, 7.68, 5.48], "O32": [5.33, 1.5, 0.43], "O33": [8.02, 8.3, 3.1], "O34": [1.81, 0.94, 11.66], "O35": [9.4, 1.95, 4.73], "O36": [0.67, 3.67, 10.91], "O37": [2.05, 1.39, 5.09], "O38": [5.17, 3.83, 1.8], "O39": [0.91, 8.43, 4.11], "O40": [6.08, 4.99, 5.26], "O41": [8.93, 7.01, 8.53], "O42": [1.37, 4.0, 6.07], "O43": [10.89, 7.77, 1.8], "O44": [10.59, 5.49, 6.58], "O45": [0.71, 11.15, 8.43], "O46": [10.34, 11.55, 6.72], "O47": [8.82, 4.54, 4.57], "O48": [3.11, 2.29, 1.72], "O49": [8.54, 3.02, 2.39], "O50": [0.53, 2.5, 1.81], "O51": [6.31, 8.57, 8.31], "O52": [4.29, 7.69, 7.0], "O53": [1.46, 4.9, 1.29], "O54": [5.73, 9.53, 3.85], "O55": [9.49, 2.04, 7.83], "O56": [4.49, 10.74, 1.95], "O57": [4.0, 3.8, 10.99], "O58": [3.32, 5.77, 3.69], "O59": [3.26, 3.56, 8.01], "O60": [9.45, 9.68, 0.51], "O61": [6.91, 4.52, 11.41], "O62": [11.02, 10.83, 2.35], "O63": [8.01, 4.22, 8.55], "O64": [0.96, 11.17, 5.2], "O65": [8.16, 10.04, 5.28], "O66": [7.0, 11.34, 10.95], "O67": [2.44, 0.51, 9.03], "O68": [9.53, 3.19, 10.31], "O69": [7.12, 7.39, 10.9], "O70": [3.52, 10.73, 4.56], "O71": [10.12, 7.74, 10.82], "O72": [5.87, 11.94, 6.24], "O73": [5.31, 8.88, 0.04], "O74": [7.66, 11.35, 8.43], "O75": [1.63, 0.33, 2.7], "O76": [1.45, 7.59, 9.46], "O77": [4.32, 2.97, 4.97], "O78": [2.56, 7.76, 11.76], "O79": [3.18, 10.48, 7.41], "O80": [0.26, 9.03, 6.87], "O81": [9.88, 0.77, 11.46], "O82": [1.09, 6.57, 6.18], "O83": [2.54, 9.91, 10.04], "O84": [10.27, 9.83, 8.85], "O85": [8.49, 11.58, 1.96], "O86": [7.05, 5.7, 2.22], "O87": [4.61, 7.21, 9.77], "O88": [10.37, 4.9, 1.03], "O89": [0.79, 2.45, 7.99], "O90": [9.53, 7.72, 5.08], "Si91": [0.27, 3.86, 0.87], "Si92": [10.62, 8.49, 0.39], "Si93": [7.01, 12.23, 9.6], "Si94": [9.93, 11.14, 1.26], "Si95": [1.67, 3.8, 7.73], "Si96": [8.14, 8.49, 4.73], "Si97": [11.13, 10.62, 7.77], "Si98": [1.75, 8.6, 10.66], "Si99": [2.35, 10.9, 8.71], "Si100": [4.25, 9.9, 3.3], "Si101": [8.48, 3.08, 3.99], "Si102": [5.8, 3.42, 5.39], "Si103": [5.27, 7.3, 8.23], "Si104": [6.13, 5.0, 1.11], "Si105": [5.52, 7.63, 11.11], "Si106": [1.83, 0.02, 4.26], "Si107": [8.7, 2.83, 8.96], "Si108": [11.91, 5.7, 5.68], "Si109": [1.73, 1.4, 1.53], "Si110": [4.41, 2.76, 0.8], "H111": [3.57, 5.43, 8.18]}}, "gap_in_hse06_ev": 5.71, "gap_in_r2scan_ev": 4.49, "levels": [{"charges": "+1/0", "above_valence_edge_in_hse06_ev": 4.9, "below_conduction_edge_in_hse06_ev": 0.81, "above_valence_edge_in_r2scan_ev": 3.97, "notes_on_hse06": ["Here a carrier lies mainly on the film's atoms beyond the defect's first neighbours at charge 0, in a trap that the film has anyway or that the defect made."]}, {"charges": "0/−1", "above_valence_edge_in_hse06_ev": 2.84, "below_conduction_edge_in_hse06_ev": 2.88, "above_valence_edge_in_r2scan_ev": 2.06, "notes_on_hse06": ["Here a carrier lies mainly on the film's atoms beyond the defect's first neighbours at charge 0, in a trap that the film has anyway or that the defect made."]}, {"charges": "+1/−1", "above_valence_edge_in_hse06_ev": 3.87, "below_conduction_edge_in_hse06_ev": 1.85, "above_valence_edge_in_r2scan_ev": 3.02}], "vertical_levels": [{"from_charge": "−1", "to_charge": "0", "above_valence_edge_in_hse06_ev": 0.48, "below_conduction_edge_in_hse06_ev": 5.23}], "states_in_hse06": [{"charge": "+1", "unpaired_electrons": 0, "carriers": "on or beside the defect", "lowest_of_the_charges_tried_at_fermi_levels": "below 3.87 eV", "formation_energy_in_hse06_ev": -3.21, "formation_energy_in_r2scan_ev": -2.33, "correction_included_in_hse06_ev": 0.14, "bonds_of_the_added_H": "O at 1.01, La at 2.75 Å", "other_minima": [{"uncorrected_energy_over_this_in_hse06_ev": 0.35, "unpaired_electrons": 0}], "unpaired_electrons_tried_in_either_method": [0], "starts": {"HSE06": 2, "r²SCAN": 31}, "largest_force_ev_per_angstrom": 0.014, "relaxed_positions_of_atoms_that_moved_over_0.15_angstrom": {"La3": [5.47, 3.57, 9.12], "La7": [8.33, 5.82, 6.61], "O28": [5.68, 5.81, 7.85], "O40": [5.98, 5.01, 5.47], "O55": [9.34, 2.14, 7.68], "H111": [5.61, 5.55, 6.87]}}, {"charge": "0", "unpaired_electrons": 1, "carriers": "some trapped elsewhere in the film", "formation_energy_in_hse06_ev": 1.68, "formation_energy_in_r2scan_ev": 1.64, "bonds_of_the_added_H": "O at 0.97 Å", "atoms_with_most_spin": [{"atom": "La15", "spin": 0.27, "from_the_added_atom_angstrom": 3.7, "bonds": "O at 2.22, O at 2.42, O at 2.48, O at 2.51, O at 2.68, O at 2.83, O at 2.95, O at 3.15 Å"}, {"atom": "La10", "spin": 0.2, "from_the_added_atom_angstrom": 3.1, "bonds": "O at 2.20, O at 2.29, O at 2.40, O at 2.52, O at 2.75, O at 2.84, O at 2.98 Å"}, {"atom": "La2", "spin": 0.18, "from_the_added_atom_angstrom": 3.5, "bonds": "O at 2.30, O at 2.45, O at 2.51, O at 2.62, O at 2.63, O at 2.75, O at 2.90, O at 3.08 Å"}], "other_minima": [{"uncorrected_energy_over_this_in_hse06_ev": 0.62, "unpaired_electrons": 1, "carriers": "on or beside the defect"}], "unpaired_electrons_tried_in_either_method": [1], "starts": {"HSE06": 3, "r²SCAN": 24}, "largest_force_ev_per_angstrom": 0.031, "relaxed_positions_of_atoms_that_moved_over_0.15_angstrom": {"La3": [5.63, 3.65, 9.1], "La8": [7.95, 1.99, 0.68], "La10": [2.31, 8.4, 5.73], "La15": [5.56, 9.64, 6.26], "La18": [7.6, 0.54, 5.97], "O23": [5.19, 6.27, 0.91], "O28": [6.13, 5.8, 8.28], "O30": [3.5, 8.51, 2.99], "O35": [9.34, 2.01, 4.97], "O49": [8.66, 2.95, 2.54], "O51": [6.14, 8.54, 8.33], "O52": [4.08, 7.12, 7.41], "O55": [9.87, 2.0, 8.21], "O63": [8.13, 4.12, 8.5], "O67": [2.64, 0.31, 8.85], "O68": [9.52, 3.27, 10.48], "O79": [3.17, 10.09, 7.39], "O86": [7.19, 5.6, 2.33], "O87": [4.68, 7.11, 10.01], "O89": [1.0, 2.36, 8.0], "Si99": [2.41, 10.71, 8.65], "Si103": [5.34, 7.16, 8.51], "Si105": [5.58, 7.65, 11.3], "Si107": [8.83, 2.8, 9.08], "H111": [4.13, 6.27, 6.95]}}, {"charge": "−1", "unpaired_electrons": 0, "lowest_of_the_charges_tried_at_fermi_levels": "above 3.87 eV", "formation_energy_in_hse06_ev": 4.52, "formation_energy_in_r2scan_ev": 3.7, "correction_included_in_hse06_ev": 0.12, "bonds_of_the_added_H": "La at 2.13, La at 2.15 Å", "other_minima": [{"uncorrected_energy_over_this_in_hse06_ev": 0.11, "unpaired_electrons": 0}], "unpaired_electrons_tried_in_either_method": [0], "starts": {"HSE06": 2, "r²SCAN": 20}, "largest_force_ev_per_angstrom": 0.018, "relaxed_positions_of_atoms_that_moved_over_0.15_angstrom": {"La3": [5.39, 3.92, 8.93], "O28": [6.1, 6.0, 8.09], "O51": [6.45, 8.64, 8.22], "O55": [9.35, 2.05, 7.73], "O59": [3.15, 3.33, 7.83], "O73": [5.38, 8.89, 0.2], "O87": [4.68, 7.56, 9.74], "O89": [0.64, 2.44, 7.99], "O90": [9.6, 7.77, 4.93], "H111": [3.88, 5.42, 8.95]}}]}